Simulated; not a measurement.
{"formula": "Sr6GaSi2", "space_group": "Immm", "property": "relaxed structure and formation energy", "method": {"name": "r²SCAN", "program": "dft", "known_error": "On alloys and other crystals with few anions or none in our tests, it missed measured formation enthalpies by 0.05 eV per atom and volumes by 1.5% on average."}, "notes": ["A learned potential took the relaxation's first steps, and DFT finished it. No distortion of lower symmetry was looked for, except any that an order of spins or orbitals brings, so the crystal may be unstable against one.", "The hull is built from a list of measured and predicted phases of these elements, in the same method. Most of those were relaxed by a learned potential and then loosely by DFT, which in a few left the potential's cell as it was.", "The states at the Fermi level are averaged over about 0.1 eV.", "A label such as Sr1 counts that element's sites, in the structure's order.", "Our list of phases has no other structure of this formula, so none was compared.", "r²SCAN can give a metal moments that are too large, or that the real one lacks, and can choose the wrong order."], "structure": {"cell": {"a": 10.53, "b": 10.798, "c": 11.316}, "sites": [["Sr", "8l", 0, 0.1888, 0.2486], ["Sr", "8m", 0.3201, 0, 0.3355], ["Sr", "8n", 0.2719, 0.1752, 0], ["Ga", "2a", 0, 0, 0], ["Ga", "2c", 0.5, 0.5, 0], ["Si", "4g", 0, 0.327, 0], ["Si", "4j", 0.5, 0, 0.1063]], "relaxed_in": "r²SCAN", "before_relaxation": {"source": "a calculated one from the Alexandria database", "space_group": "Immm", "cell": {"a": 10.516, "b": 10.898, "c": 11.313}, "sites": [["Sr", "8l", 0, 0.1876, 0.2478], ["Sr", "8m", 0.3221, 0, 0.3361], ["Sr", "8n", 0.2722, 0.1743, 0], ["Ga", "2a", 0, 0, 0], ["Ga", "2c", 0.5, 0.5, 0], ["Si", "4g", 0, 0.3234, 0], ["Si", "4j", 0.5, 0, 0.1069]]}}, "values": {"formation_energy_eV_per_atom": -0.344, "energy_above_hull_meV_per_atom": 79, "cohesive_energy_eV_per_atom": 2.89, "band_gap_eV": 0.0, "states_at_fermi_level_per_eV_per_atom": 0.65, "unenhanced_sommerfeld_coefficient_mJ_per_K2_per_mol_of_atoms": 1.53, "density_g_per_cm3": 3.36, "volume_Å3_per_atom": 35.74, "magnetic_order": "ferromagnetic", "kind_of_order_is_decided_in_this_method": true, "net_moment_μB_per_formula_unit": 1.61, "dimensions_of_bonding": 3, "is_polar": false, "nearest_neighbours_Å": {"Si–Si": 2.41, "Sr–Si": 3.19, "Sr–Ga": 3.43}, "neighbours": {"Sr1": "2 Si at 3.19 and 3.74 Å, 2 Ga at 3.47 and 3.50 Å and 9 Sr at 3.97 to 4.08 Å", "Sr2": "3 Si (1 at 3.21 and 2 at 3.25 Å), 8 Sr at 3.72 to 4.09 Å and 1 Ga at 3.85 Å", "Sr3": "3 Si (2 at 3.29 and 1 at 3.30 Å), 1 Ga at 3.43 Å and 7 Sr at 3.78 to 4.09 Å", "Ga1": "8 Sr (4 at 3.43 and 4 at 3.47 Å)", "Ga2": "8 Sr (4 at 3.50 and 4 at 3.85 Å)", "Si1": "8 Sr (2 at 3.19, 4 at 3.25 and 2 at 3.30 Å)", "Si2": "1 Si at 2.41 Å and 8 Sr (2 at 3.21, 4 at 3.29 and 2 at 3.74 Å)"}, "shortest_distances_of_other_pairs_Å": {"Ga–Si": 3.53}, "lowest_mixture_of_other_formulas": [{"formula": "Sr2Si", "space_group": "Pnma", "share_of_atoms": 0.667, "formation_energy_eV_per_atom": -0.463, "structure_is_from": "the Materials Project"}, {"formula": "Sr8Ga7", "space_group": "P2_13", "share_of_atoms": 0.238, "formation_energy_eV_per_atom": -0.481, "structure_is_from": "the Materials Project"}, {"formula": "Sr", "share_of_atoms": 0.095}], "energy_above_that_mixture_meV_per_atom": 79}, "notes_on_the_results": {"notes": ["The formation energy is relative to fcc Sr (ferromagnetic in r²SCAN, unlike the real metal; the moments lower it by about 8 meV per atom), α-Ga and diamond Si."]}, "run_times": {"relaxation_and_ground_state": ["The learned potential PET-MAD, first guess at the structure, which DFT may not use (18 atoms): 10 s on 4 vCPUs (AMD EPYC).", "r²SCAN single point, 2 runs (18 atoms): 12 s (72 k-points, light settings) and 33 s (16 k-points, spin-polarised) on 4 vCPUs (AMD EPYC).", "r²SCAN single point, 4 runs (spin-polarised, light settings): from 21 s (18 atoms, 96 k-points) to 2.6 min (36 atoms, 48 k-points) on 16 vCPUs, summing to 5.0 min.", "r²SCAN relaxation, 4 runs (18 atoms): from 27 s (192 k-points, 2 steps) to 4.9 min (72 k-points, spin-polarised, 10 steps) on 16 vCPUs, summing to 10 min.", "r²SCAN single point with band energies (18 atoms, 192 k-points, bands at 92 k-points, spin-polarised): 75 s on 16 vCPUs (AMD EPYC).", "Together these used 4.4 vCPU-hours."]}}